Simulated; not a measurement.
{"formula": "TlOsCl5", "space_group": "P-1", "property": "magnetic ground state among collinear orders", "method": {"name": "r²SCAN+rVV10", "program": "dft", "known_error": "On insulators without a U in our tests, it told rightly whether a magnet has a net moment or is an antiferromagnet in 124 of 135, missed measured ordered moments by 0.4 μB on average, and gave an order to 9 of 22 that really have none. Its competing phases and elements may have used any of our builds. Put on one zero, their energies agreed within 0.13 meV per atom in nine of ten, but about one magnetic run in fifty ended in another state."}, "notes": ["The moments are spins alone, and a site's is that within a sphere whose radius is about 0.4 of its atom's shortest bond. That holds only a third to three quarters of a 4d or 5d ion's spin.", "A label such as Os2 counts that element's sites, in the structure's order.", "The values with spin–orbit coupling rest on a further run, with no atom moved and the spins started along c. All the others leave it out.", "The ground state's two gaps alone don't show whether spin–orbit coupling has inverted the bands.", "Without a U, the gap in r²SCAN+rVV10 of a compound with moments on an open d shell can be several times too narrow.", "With spin–orbit coupling a gap in r²SCAN+rVV10 is usually too narrow, unless the bands are inverted, so it needn't be nearer the real one than the gap without.", "The magnetic orders were compared without spin–orbit coupling, which is strong on Os, and can change which is lowest."], "caution": "Some of these results are doubtful; see the notes after them.", "values": {"magnetic_order": "ferrimagnetic", "kind_of_order_is_decided_in_this_method": false, "net_moment_μB_per_formula_unit": 0.0, "site_moments_μB": {"Os2": 1.13, "Os1": -1.13, "Cl3": -0.07, "Cl5": 0.09, "Cl4": 0.06, "Cl2": -0.08}, "with_spin_orbit": {"sizes_of_spin_moments_μB": {"Os": 1.06}}, "without_it_on_the_same_k_points": {"sizes_of_spin_moments_μB": {"Os": 1.13}}, "list_of_orders": [{"order": "spins opposed in all of the Os1–Os2 pairs at 4.38 Å, none at 6.28 Å and none of the Os2–Os2 pairs at 6.92 Å", "energy_meV_per_magnetic_atom": -20}, {"order": "the ground state's order (spins opposed in all of the Os1–Os2 pairs at 4.38 Å, all at 6.28 Å and none of the Os2–Os2 pairs at 6.92 Å)", "energy_meV_per_magnetic_atom": -19.5}, {"order": "spins opposed in all of the Os1–Os2 pairs at 4.38 Å, all at 6.28 Å and all of the Os2–Os2 pairs at 6.92 Å", "energy_meV_per_magnetic_atom": -15.8}, {"order": "parallel spins", "energy_meV_per_magnetic_atom": 0}]}, "structure": {"cell": {"a": 6.51, "b": 6.923, "c": 8.649, "alpha": 77.34, "beta": 68.95, "gamma": 72.79}, "sites": [["Tl", "2i", 0.1629, 0.5343, 0.7231], ["Os", "1a", 0, 0, 0], ["Os", "1f", 0.5, 0, 0.5], ["Cl", "2i", 0.1359, 0.0436, 0.7039], ["Cl", "2i", 0.2396, 0.1743, 0.0216], ["Cl", "2i", 0.2534, 0.6872, 0.0261], ["Cl", "2i", 0.3463, 0.3129, 0.367], ["Cl", "2i", 0.3707, 0.8235, 0.3717]], "relaxed_in": "r²SCAN+rVV10", "starting_structure": "a calculated one from the Alexandria database"}, "ground_state": {"method": "r²SCAN+rVV10", "program": "dft", "energy_above_hull_meV_per_atom": 46}, "notes_on_the_results": {"notes": ["By their coarse meshes of k-points, the list's energies can be several meV off.", "The crystal's relaxation began in space group C2/c with 14 atoms in the primitive cell, and didn't keep that symmetry.", "The magnetic order is undecided, since the lowest states are too close to rank with confidence. One of them has opposed spins and no net moment, and the values are for another. Its opposed Os moments are equal, as in an antiferromagnet, and it counts as ferrimagnetic only because no symmetry relates their sites. Spins are opposed in all of the Os1–Os2 pairs at 4.38 Å and in all at 6.28 Å.", "No state is clearly lower than this one, of those found from 28 collinear starts. The list's distances and energies, per Os, are from rougher runs with fewer k-points, on one structure close to the final one. With the two compared states relaxed and with the full k-points, this state lies 18.2 meV per Os below parallel spins. Started afresh on this order's own structure, and relaxed, parallel spins lie 18.1 meV per Os above it. With the full k-points, and relaxed, the order that promised the most (at −20 in the rougher runs) lies 0.8 meV per Os below this state. The list leaves out further states, from −15.6 up.", "Parallel spins gain 455 meV per Os by a distortion that changes the crystal's symmetry, to which an opposed order led, and the comparison allows for that."]}}